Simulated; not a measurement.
{"formula": "Ag2InSnTe4", "space_group": "I-42m", "property": "Mössbauer parameters", "of": {"nucleus": "119Sn"}, "method": {"name": "r²SCAN+rVV10", "program": "dft", "known_error": "In our tests its isomer shifts missed 27 measured ones by 0.12 mm/s on average, and its splittings were typically a quarter off, and too large for tin(II)."}, "notes": ["The parameters are for atoms at rest. Velocities are for the γ ray of 23.87 keV. The splitting has the sign of eQVzz, for the excited level's tabulated quadrupole moment Q of −132 mb (Stone, IAEA, INDC(NDS)-0833, 2021).", "The isomer shift is against CaSnO₃ or SnO₂, from the density at the nucleus by a straight line that is fitted to the measured shifts of 27 sites. How well it ranks similar crystals hasn't been tested.", "Spin–orbit coupling is left out, which can move the gradients at and beside In, Sn and Te. In our tests it moved some heavy elements' by next to nothing, and Bi's in Bi₂Se₃ by over half."], "structure": {"cell": {"a": 6.576, "c": 12.751}, "sites": [["Ag", "4d", 0, 0.5, 0.25], ["In", "2a", 0, 0, 0], ["Sn", "2b", 0, 0, 0.5], ["Te", "8i", 0.2428, 0.2428, 0.1318]], "relaxed_in": "r²SCAN+rVV10", "starting_structure": "a calculated one from the Alexandria database"}, "values": {"sites": {"Sn": {"isomer_shift_mm_per_s": 2.93, "quadrupole_splitting_mm_per_s": -0.14, "Vzz_1e21_V_per_m2": 1.63, "asymmetry": 0, "Vzz_axis": "along c"}}}, "ground_state": {"method": "r²SCAN+rVV10", "program": "dft", "energy_above_hull_meV_per_atom": 88, "magnetic_order": "none"}, "notes_on_the_results": {"notes": ["By Löwdin's projections, Sn's valence shell holds 1.69 s and 2.03 p electrons, of which the p orbital along the axis of Vzz holds 0.66 electrons, and the two across it 0.69 each on average. These counts move charge from anions to cations, so they compare only between sites with like neighbours, and to about 0.03 electron. In our tests an imbalance of under 0.2 electron followed the gradient poorly. In a few test crystals an s electron was worth about +3.6 mm/s of shift, and a p electron −0.4."]}, "run_times": {"this_property": ["r²SCAN+rVV10 single point with electric field gradients, 2 runs (8 atoms): 20 s (800 k-points) and 29 s (1,600 k-points) on 16 vCPUs (AMD EPYC).", "r²SCAN+rVV10 single point (8 atoms, 392 k-points): 50 s on 4 vCPUs (AMD EPYC).", "Together these used 16 vCPU-minutes."]}}